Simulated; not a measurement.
{"formula": "Tl2HfSb2O6", "space_group": "C2/m", "property": "relaxed structure and formation energy", "method": {"name": "r²SCAN+rVV10", "program": "our DFT code", "known_error": "On layered crystals in our tests, it missed measured formation enthalpies by 0.08 eV per atom and volumes by 1.9% on average. Its competing phases and elements may have used any of our builds. Put on one zero, their energies agreed within 0.13 meV per atom in nine of ten, but about one magnetic run in fifty ended in another state."}, "notes": ["The values with spin–orbit coupling rest on a further run, with no atom moved. All the others leave it out. In our tests on six compounds, our DFT code and VASP differed by 0.01 eV per atom on average in the coupling's effect on the formation energy.", "The hull is built from a list of measured and predicted phases of these elements, in the same method. Most of those were relaxed by a learned potential and then loosely by DFT, which in a few left the potential's cell as it was.", "In our tests the cohesive energies of 22 transition metals missed by 0.4 eV per atom on average, and a compound carries its elements' errors in proportion.", "Without spin–orbit coupling, which lowers free atoms of Tl, Pb, Bi and Po, the cohesive energy is too high.", "A label such as O1 counts that element's sites, in the structure's order.", "Our list of phases has no other structure of this formula, so none was compared."], "caution": "Some of these results are doubtful; see the notes after them.", "structure": {"cell": {"a": 9.339, "b": 5.896, "c": 7.309, "beta": 108.29}, "sites": [["Tl", "4i", 0.2229, 0, 0.6612], ["Hf", "2a", 0, 0, 0], ["Sb", "4i", 0.4013, 0, 0.2514], ["O", "4i", 0.2278, 0, 0.0204], ["O", "8j", -0.0292, 0.2568, 0.7935]], "relaxed_in": "r²SCAN+rVV10", "before_relaxation": {"source": "a calculated one from the Alexandria database", "space_group": "C2/m", "cell": {"a": 10.149, "b": 5.92, "c": 7.815, "beta": 101.18}, "sites": [["Tl", "4i", 0.2938, 0, 0.7854], ["Hf", "2a", 0, 0, 0], ["Sb", "4i", 0.3775, 0, 0.2709], ["O", "4i", 0.2095, 0, 0.0913], ["O", "8j", 0.0274, 0.2546, 0.825]]}}, "values": {"formation_energy_eV_per_atom": -1.857, "energy_above_hull_meV_per_atom": 88, "cohesive_energy_eV_per_atom": 4.95, "band_gap_eV": 0.99, "gap_is_direct": false, "least_direct_gap_eV": 1.45, "density_g_per_cm3": 8.05, "volume_Å3_per_atom": 17.37, "magnetic_order": "none", "formation_energy_with_spin_orbit_eV_per_atom": -1.822, "band_gap_with_spin_orbit_eV": 0.89, "least_direct_gap_with_spin_orbit_eV": 1.35, "dimensions_of_bonding": 2, "is_polar": false, "nearest_neighbours_Å": {"Sb–O": 1.94, "Hf–O": 2.09, "Tl–O": 2.61}, "neighbours": {"Tl": "3 O (1 at 2.61 and 2 at 2.64 Å) and 3 Sb (2 at 3.30 and 1 at 3.36 Å)", "Hf": "6 O at 2.09 Å [HfO₆ octahedron]", "Sb": "3 O (1 at 1.94 and 2 at 1.96 Å) and 3 Tl (2 at 3.30 and 1 at 3.36 Å)", "O1": "1 Sb at 1.94 Å, 1 Hf at 2.09 Å (Sb–O–Hf 128°) and 1 Tl at 2.61 Å", "O2": "1 Sb at 1.96 Å, 1 Hf at 2.09 Å (Sb–O–Hf 135°) and 1 Tl at 2.64 Å"}, "shortest_distances_of_other_pairs_Å": {"Sb–Sb": 3.52, "Hf–Sb": 3.62, "Tl–Hf": 3.7, "Tl–Tl": 3.9}, "lowest_mixture_of_other_formulas": [{"formula": "TlSbO2", "space_group": "Pbcm", "share_of_atoms": 0.727, "formation_energy_eV_per_atom": -1.224, "structure_is_from": "our own calculations"}, {"formula": "HfO2", "space_group": "P2_1/c", "share_of_atoms": 0.273, "formation_energy_eV_per_atom": -3.864, "structure_is_from": "the Materials Project"}], "energy_above_that_mixture_meV_per_atom": 88}, "notes_on_the_results": {"notes": ["DFT reaches this structure both by itself and after a learned potential has taken the relaxation's first steps. No distortion of lower symmetry was looked for, except any that an order of spins or orbitals brings, so the crystal may be unstable against one.", "The crystal's relaxation moved far from the starting structure.", "Through its 3 O, Tl shares an edge with 1 Sb, and corners with 3 Hf and 1 Sb. Through its 6 O, Hf shares corners with 6 Tl and 6 Sb. Through its 3 O, Sb shares an edge with 1 Tl, and corners with 1 Tl and 3 Hf.", "The strongest bonds, judged by their lengths, form layers, and the shortest contact between those is Sb–Sb at 3.52 Å.", "The formation energy is relative to hcp Tl, hcp Hf, rhombohedral Sb and O₂ molecules.", "No moments survive from a start with parallel spins.", "The band gap is indirect, from the zone-boundary point k = (1, 0, 0) to the zone-boundary point k = (1, 0, −0.5). The least direct gap lies at a point near k = (0.92, 0, −0.1). Here k is in the reciprocal axes of the conventional cell.", "At its size, the gap in r²SCAN+rVV10 is typically 20 to 40% too narrow, by our tests, and can be under half the real one."]}, "run_times": {"relaxation_and_ground_state": ["The learned potential PET-MAD, first guess at the structure, which DFT may not use (11 atoms): 9 s on 4 vCPUs (AMD EPYC).", "Our DFT code, r²SCAN+rVV10 single point, 3 runs (11 atoms): from 12 s (48 k-points, spin-polarised) to 12 s (75 k-points) on 4 vCPUs (Intel Xeon), summing to 36 s.", "Our DFT code, r²SCAN+rVV10 relaxation, 3 runs (11 atoms): from 7 s (48 k-points, 4 steps) to 20 s (48 k-points, 18 steps) on 16 vCPUs (Intel Xeon), summing to 36 s.", "Our DFT code, r²SCAN+rVV10 relaxation, 3 runs (11 atoms, 30 k-points): from 8 s (2 steps) to 38 s (14 steps) on 4 vCPUs (Intel Xeon), summing to 68 s.", "Our DFT code, r²SCAN+rVV10 single point with band energies, 3 runs (11 atoms, 144 k-points): from 7 s (bands at 21 k-points) to 13 s (bands at 164 k-points) on 16 vCPUs (Intel Xeon), summing to 28 s.", "Our DFT code, r²SCAN+rVV10 single point with band energies (11 atoms, 144 k-points, bands at 10 k-points): 18 s on 4 vCPUs (Intel Xeon).", "Our DFT code, r²SCAN+rVV10+SOC single point with band energies (11 atoms, 75 k-points, bands at 12 k-points): 8 s on 16 vCPUs (Intel Xeon).", "Together these used 28 vCPU-minutes."]}}